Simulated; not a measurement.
{"formula": "AlO(OH)", "space_group": "Cmc2_1", "property": "refractive index and optical absorption", "method": {"name": "r²SCAN+rVV10 by independent particles, moved to HSE06's gap, without excitons, local fields, phonons or spin–orbit coupling", "program": "dft", "known_error": "In our tests on 54 crystals with direct gaps over 1.2 eV, it missed the refractive index measured below the gap by 3% on average, while Abbe numbers were about a quarter too high, and absorption near the edge was often only half the measured."}, "notes": ["Local fields would lower the index and the absorption most for light polarised perpendicular to its layers. In our tests on four layered semiconductors, that index less the one within the layers was 0.2 to 0.6 too high, so a large birefringence may be half the real one, and a small one many times too small or of the wrong sign.", "The onsets share the error of HSE06's gap. In our tests on 19 crystals other than halides to which it gave over 6 eV, HSE06 missed the measured gap, mostly an edge of absorption, by 0.65 eV on average, and was usually too narrow.", "The remaining notes are on the crystal's structure and ground state.", "A real form can lie above another if it is made at high pressure or temperature. DFT can also misrank two forms, as r²SCAN puts rutile above anatase, and hcp Co above bcc.", "The gap in r²SCAN+rVV10 is typically 20 to 30% too narrow, by our tests."], "values": {"refractive_index_at_long_wavelengths": 1.62, "electronic_permittivity": 2.64, "refractive_index_at_589_nm": 1.63, "refractive_index_at_589_nm_by_polarisation": {"along a": 1.62, "along b": 1.64, "along c": 1.64}, "birefringence_at_long_wavelengths": 0.024, "birefringence_at_589_nm": 0.024, "abbe_number": 95, "onset_of_direct_absorption_at_1_per_μm_eV": 7.47, "onset_above_band_gap_eV": 0.14, "onset_of_direct_absorption_at_10_per_μm_eV": 8.72, "direct_absorption_at_589_nm_per_μm": 0, "efficiency_of_an_ideal_solar_cell_0.5_μm_thick_by_direct_absorption_percent": 0.0}, "measured": ["Measured: refractive index 1.652 (at 589 nm, middle principal value, optical mineralogy).", "Measured: refractive index 1.661 (at 589 nm, greatest principal value, optical mineralogy).", "Measured on AlO(OH) (diaspore, Pnma): size of the birefringence 0.048 (single crystal, at 589 nm).", "Measured on AlO(OH) (diaspore, Pnma): size of the birefringence 0.048 (at 589 nm, gamma minus alpha)."], "structure": {"cell": {"a": 2.86, "b": 11.986, "c": 3.696}, "sites": [["Al", "4a", 0, 0.1811, 0], ["O", "4a", 0, 0.2089, 0.5005], ["O", "4a", 0, 0.4214, 0.496], ["H", "4a", 0, 0.479, 0.6886]], "relaxed_in": "r²SCAN+rVV10", "starting_structure": "a measured one from the Crystallography Open Database"}, "ground_state": {"method": "r²SCAN+rVV10", "program": "dft", "energy_above_hull_meV_per_atom": 14, "magnetic_order": "none"}, "notes_on_the_results": {"notes": ["Every transition is moved up by 1.18 eV, which makes the least direct gap 7.34 eV, as in HSE06. That is also its band gap, to within 0.02 eV.", "The transition across r²SCAN+rVV10's least direct gap, at Γ, is allowed: its Kane energy 2|p|²/m is 1.82 eV, as a mean over polarisations (5.5 along a, 0.00 along b and 0.00 along c).", "Some polarisation reaches 1 per μm at 7.36 eV, and at 8.07 eV all of them do, a spread of 0.71 eV. By axis, it is first reached at 7.36 eV along a, 8.05 eV along b and 8.07 eV along c.", "Up to 14 eV, the mean ε₂, smoothed, has a peak of 2.8 at 12.8 eV.", "The remaining notes are on the crystal's structure and ground state.", "The crystal lies 14 meV per atom above another structure of this formula, a measured one (COD 9005758) in space group Pnma."]}, "run_times": {"this_property": ["HSE06 single point with band energies (8 atoms, 100 k-points, bands at 1 k-point): 11 s on 16 vCPUs (AMD EPYC).", "r²SCAN+rVV10 single point with independent-particle optics, 2 runs (8 atoms, 280 k-points): 11 s (1 k-point for the optics, 14 empty bands) and 32 s (19 empty bands) on 4 vCPUs (AMD EPYC).", "Together these used 5.8 vCPU-minutes."]}}